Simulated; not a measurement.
{"formula": "CsNO3", "space_group": "P3_1", "property": "relaxed structure and ground state", "method": {"name": "r²SCAN0", "program": "dft", "in_general": "The crystal is relaxed with density functional theory in a plane-wave PAW code, using r²SCAN0, a hybrid of r²SCAN with a quarter of exact exchange, with spin. DFT starts from a learned potential's guess (PET-MAD or PET-OMat) where that lies near the starting structure, and from the starting structure too where the guess goes far. A few collinear magnetic orders are tried wherever a moment survives, and the relaxation keeps the starting symmetry unless such an order lowers it. All this is at 0 K, for perfectly ordered crystals, without zero-point energy, spin–orbit coupling, a Hubbard U or long-range dispersion forces. Here r²SCAN relaxes each crystal first and searches its magnetic orders. r²SCAN0 then relaxes it again on a coarser k-mesh, and its energy is corrected to the usual mesh by the change that r²SCAN shows between the two. In HSE06, where we tested it, that leaves an error of about 2 meV per atom in an insulator, and up to 20 in a metal. Where both functionals give a crystal no moments and a gap of over 0.15 eV, and r²SCAN shows that the coarser mesh displaces its structure, that is corrected in the same way."}, "values": {"volume_Å3_per_atom": 17.4, "density_g_per_cm3": 3.72, "formation_energy_eV_per_atom": -1.025, "band_gap_eV": 6.79, "least_direct_gap_eV": 6.8, "magnetic_order": "none"}, "structure": {"cell": {"a": 10.848, "c": 7.682}, "sites": [["Cs", "3a", 0.0986, 0.221, 0], ["Cs", "3a", 0.1096, 0.555, 0.3497], ["Cs", "3a", 0.4451, 0.2297, 0.3717], ["N", "3a", 0.0968, 0.898, 0.1356], ["N", "3a", 0.1352, 0.5976, 0.8258], ["N", "3a", 0.4667, 0.2267, 0.9031], ["O", "3a", 0.0149, 0.236, 0.4304], ["O", "3a", 0.0686, 0.8179, 0.2615], ["O", "3a", 0.0752, 0.4688, 0.8001], ["O", "3a", 0.1022, 0.6477, 0.9504], ["O", "3a", 0.1092, 0.1073, 0.3785], ["O", "3a", 0.231, 0.6804, 0.7252], ["O", "3a", 0.421, 0.3071, 0.9409], ["O", "3a", 0.4232, 0.1492, 0.7739], ["O", "3a", 0.5586, 0.2238, -0.0027]], "relaxed_in": "r²SCAN0", "starting_structure": "a calculated one from the Materials Project", "before_relaxation": {"space_group": "P3_1", "cell": {"a": 10.846, "c": 7.681}, "sites": [["Cs", "3a", 0.099, 0.2217, 0], ["Cs", "3a", 0.1089, 0.5537, 0.3512], ["Cs", "3a", 0.4451, 0.2305, 0.3765], ["N", "3a", 0.0977, 0.8997, 0.1348], ["N", "3a", 0.136, 0.5983, 0.8257], ["N", "3a", 0.4677, 0.2278, 0.9083], ["O", "3a", 0.0091, 0.2324, 0.4275], ["O", "3a", 0.0718, 0.8179, 0.2624], ["O", "3a", 0.0745, 0.4668, 0.8003], ["O", "3a", 0.103, 0.6503, 0.9523], ["O", "3a", 0.1097, 0.1049, 0.3781], ["O", "3a", 0.2337, 0.6821, 0.7225], ["O", "3a", 0.4222, 0.3107, 0.9466], ["O", "3a", 0.4229, 0.1486, 0.7768], ["O", "3a", 0.561, 0.224, 0.0044]]}}, "notes_on_the_results": {"notes": ["Relaxed CsNO₃: space group P3_1, 45 atoms in the primitive cell, 17.40 Å³ per atom, 3.72 g/cm³", "Neighbours: Cs1 and Cs3 have 12 O at 3.13 to 3.57 Å [more O from 4.14 Å]. Cs2 has 11 O at 3.14 to 3.56 Å [1 more O at 3.75 Å]. N1, N2 and N3 have 3 O at 1.23 to 1.25 Å. O1, O2, O4, O5, O6, O7, O8 and O9 have 1 N at 1.23 to 1.25 Å and 4 Cs at 3.13 to 3.57 Å. O3 has 1 N at 1.23 Å and 3 Cs (1 at 3.15, 1 at 3.21 and 1 at 3.56 Å). The shortest Cs–N distance is 3.58 Å.", "Formation energy: −1.025 eV per atom, from bcc Cs (space group Im-3m), N₂ molecules and O₂ molecules.", "Magnetism: no moments.", "r²SCAN had relaxed the crystal to 17.56 Å³ per atom.", "Band gap (r²SCAN0): 6.79 eV, indirect, from Γ to L. The least direct gap is 6.80 eV, at L. The nitrate ion also absorbs light near 4.1 eV, by an excitation within the ion, which a band gap leaves out (in water at 303 nm: Holliman et al., 2017, Sci. Rep. 7, 11105). On this structure r²SCAN's gap is 4.13 eV, and its least direct gap is 4.14 eV."]}, "run_times": {"this_calculation": ["The learned potential PET-MAD, first guess at the structure, which DFT may not use (45 atoms): 22 s on 4 vCPUs (Intel Xeon).", "r²SCAN single point, 3 runs (45 atoms): from 12 s (12 k-points, spin-polarised) to 18 s (48 k-points) on 16 vCPUs (AMD EPYC), summing to 47 s.", "r²SCAN single point (45 atoms, 9 k-points): 21 s on 4 vCPUs (Intel Xeon).", "r²SCAN relaxation (45 atoms, 12 k-points, 5 steps): 23 s on 16 vCPUs (Intel Xeon).", "r²SCAN0 relaxation (45 atoms, 9 k-points, 5 steps): 77 s on 16 vCPUs (AMD EPYC).", "r²SCAN single point with band energies, 2 runs (45 atoms, 12 k-points): 16 s (bands at 16 k-points) and 36 s (bands at 12 k-points) on 16 vCPUs.", "r²SCAN0 single point with band energies (45 atoms, 9 k-points, bands at 1 k-point): 88 s on 16 vCPUs (Intel Xeon).", "Together these used 79 vCPU-minutes."]}}